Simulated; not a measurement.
{"material": "HfSi on AlSb(001)", "family": "semiconductors under one contact", "design": {"semiconductor": "AlSb", "face": "(001)", "contact": "HfSi"}, "name": "HfSi on AlSb(001)", "semiconductor": "AlSb", "semiconductor_face": "(001)", "contact": "HfSi", "contact_structure": "FeB type", "contact_space_group": "Pnma", "spin": "none, so any magnetic order is left out", "terminating_element": null, "segregated_element": null, "method": "Periodic cells of alternating semiconductor and contact, each with two interfaces and its own orientation of the contact, which takes the strain. The learned potential PET-MAD chose each cell's endings and arrangement. Our DFT code then relaxed all but the semiconductor's middle in r²SCAN (PAW, 480 eV). A barrier joins r²SCAN's Fermi level to the bulk's HSE06 band edges through the electrostatic potential in that middle, with spin–orbit coupling in the valence edge. It and the interface energy are means of the cell's two interfaces. The interface energy is against the bulk semiconductor and the strained contact, whose strain energy is the learned potential's, at the chemical potentials given, and against the pure element for any added atoms. A relaxation has settled once its forces are under 0.12 eV/Å and the next step promises under 0.03 eV, or once they are under 0.35 eV/Å and two steps have gained under 0.03 eV.", "check_against_measurements": {"summary": "The calculated electron barriers were compared with 84 published values, for cleanly laid metals and a few silicides on 16 semiconductors, and their difference between two semiconductors under one contact was 0.42 eV off (root mean square), or 0.38 eV without two partly finished cases. Diamond, SiC, GaN and ZnO were then set aside, as their barriers had been 0.6 to 1.2 eV off in separate checks of changing the contact, and on the other eleven it was 0.30 eV off, against 0.58 eV for predicting none, with barriers that were 0.16 eV too low on average, and nearly 0.4 eV on ZnS, ZnTe and CdTe. The difference between two contacts on one III–V crystal was worse than predicting none, and so was that between two nitrides or other such compounds on Si or Ge. On Ge, counting a later comparison, six of the seven contacts that were calculated under 0.35 eV measure 0.49 to 0.60. The ordered alloys, InAs, GaSb, AlSb, AlP, BP, BAs, BeTe, CdSe, the polar faces of CdS, compound contacts on any of these but Si and Ge, hole barriers, interface energies and the effect of changing the face are unchecked.", "properties": {"electron barrier": {"bar": "missed, with an error in a change of 0.42 eV, against a bar of 0.40 and 1.50 for predicting no change, once two partly finished cases are counted", "least_change_taken_as_resolved": "0.45 eV"}}, "failed": {"a barrier's change between two contacts on one III–V crystal": "an error in a change of 0.22 eV, against a bar of 0.40 and 0.17 for predicting no change", "a barrier's change between two nitrides or other such compounds on Si or Ge": "an error in a change of 0.36 eV, against a bar of 0.40 and 0.26 for predicting no change"}}, "notes": ["every interface is clean and at 0 K; the search lets the outer 3 to 4 Å of each crystal mix, which for a reactive metal can take up most or all of the contact, as that may be only 11 Å thick", "the search is short and can miss the lowest arrangement, and the barriers have no image lowering or band bending", "the k-mesh is shifted to leave out the zone's centre, so states at a band's very edge aren't sampled; a negative barrier means that the Fermi level lies in the band, and its size is rough", "VASP supplied the band edges' small steps from the k-mesh to the true extrema, and the spin–orbit shift"], "caution": "Some of these results are doubtful; see the notes after them.", "electron_barrier_eV": 1.06, "hole_barrier_eV": 0.51, "hse06_band_gap_eV": 1.57, "interface_energy_J_per_m2": 1.34, "values_are": "means over the cells", "cells_without_a_result": 0, "barrier_standard_error_eV": 0.08, "barrier_standard_error_is": "from the 0.14 eV by which such a contact's cells usually scatter", "chemical_potentials_against_the_elements_eV": {"Al": -0.27, "Sb": -0.27, "Hf": -0.86, "Si": -0.86}, "cells": [{"contact_face": "(100)", "contact_strains_percent": [1.2, -4.3], "area_angstrom2": 114.6, "formula": "Al48Hf48Sb55Si37", "electron_barrier_eV": 1.01, "hole_barrier_eV": 0.56, "interface_energy_J_per_m2": 1.25, "k_mesh": [4, 2, 1], "largest_force_eV_per_angstrom": 0.088, "relaxation_settled": true, "thickest_mixed_layer_angstrom": 0.0, "contact_atoms": 85, "contact_atoms_over_3.6_angstrom_from_the_semiconductors": 60, "structure_from_the_learned_potential": {"lattice_angstrom": [[4.37, 4.37, 0.0], [-13.11, 13.11, 0.0], [-2.052, -0.627, 39.156]], "species": ["Si", "Si", "Si", "Si", "Si", "Si", "Si", "Si", "Si", "Si", "Si", "Si", "Hf", "Hf", "Hf", "Hf", "Hf", "Hf", "Hf", "Hf", "Hf", "Hf", "Hf", "Hf", "Sb", "Sb", "Sb", "Sb", "Al", "Al", "Al", "Al", "Al", "Sb", "Sb", "Al", "Sb", "Sb", "Sb", "Sb", "Sb", "Sb", "Al", "Al", "Al", "Al", "Al", "Al", "Sb", "Sb", "Sb", "Sb", "Sb", "Sb", "Al", "Al", "Al", "Al", "Al", "Al", "Sb", "Sb", "Sb", "Sb", "Sb", "Sb", "Al", "Al", "Al", "Al", "Al", "Al", "Sb", "Sb", "Sb", "Sb", "Sb", "Sb", "Al", "Al", "Al", "Al", "Al", "Al", "Sb", "Sb", "Sb", "Sb", "Sb", "Sb", "Al", "Al", "Al", "Al", "Al", "Al", "Sb", "Sb", "Sb", "Sb", "Sb", "Sb", "Al", "Al", "Al", "Al", "Al", "Al", "Sb", "Sb", "Sb", "Sb", "Sb", "Sb", "Al", "Al", "Al", "Al", "Al", "Al", "Sb", "Sb", "Sb", "Sb", "Sb", "Sb", "Sb", "Si", "Hf", "Hf", "Hf", "Hf", "Hf", "Hf", "Hf", "Hf", "Hf", "Hf", "Hf", "Hf", "Si", "Si", "Si", "Si", "Si", "Si", "Si", "Si", "Si", "Si", "Si", "Si", "Hf", "Hf", "Hf", "Hf", "Hf", "Hf", "Hf", "Hf", "Hf", "Hf", "Hf", "Hf", "Si", "Si", "Si", "Si", "Si", "Si", "Si", "Si", "Si", "Si", "Si", "Si", "Hf", "Hf", "Hf", "Hf", "Hf", "Hf", "Hf", "Hf", "Hf", "Hf", "Hf", "Hf"], "cartesian_positions_angstrom": [[-7.765, 10.777, -16.863], [-1.139, 4.261, -16.875], [-4.094, 10.07, -16.855], [-4.772, 4.987, -16.862], [2.521, 3.509, -16.864], [-11.417, 11.521, -16.824], [0.448, 2.446, -16.33], [-3.167, 3.192, -16.329], [-9.046, 14.799, -16.292], [-6.116, 9.0, -16.298], [-2.451, 8.287, -16.295], [-5.452, 14.094, -16.263], [0.92, 5.089, -15.419], [-6.432, 6.532, -15.376], [-9.426, 12.346, -15.348], [-5.775, 11.625, -15.327], [-2.728, 5.816, -15.317], [-13.007, 13.083, -15.16], [-7.955, 9.384, -14.468], [-0.562, 7.999, -14.455], [-10.852, 15.251, -14.44], [-1.326, 2.866, -14.437], [-4.255, 8.688, -14.421], [-7.261, 14.499, -14.33], [-3.906, 11.276, -12.998], [-7.784, 11.893, -12.981], [-0.644, 5.449, -12.989], [-4.743, 6.181, -12.918], [2.285, 4.746, -12.883], [-10.838, 12.737, -12.834], [-2.963, 4.062, -12.435], [-2.404, 7.578, -12.406], [-6.086, 9.736, -12.408], [-8.954, 15.788, -12.366], [0.35, 1.712, -12.362], [-2.196, 10.933, -10.968], [-6.468, 13.873, -10.232], [2.103, 5.017, -10.101], [-10.748, 12.441, -10.06], [-2.264, 8.53, -9.896], [-2.308, 3.582, -9.893], [-6.485, 8.951, -9.879], [-13.066, 13.101, -8.688], [-8.581, 13.219, -8.608], [-0.012, 4.286, -8.576], [-4.454, 13.316, -8.534], [-0.055, 8.562, -8.401], [-4.378, 8.748, -8.331], [-8.688, 11.064, -6.934], [-8.788, 15.352, -7.005], [-4.374, 6.469, -6.943], [-4.362, 11.05, -6.976], [0.053, 2.124, -7.008], [-0.052, 6.4, -6.896], [-2.185, 10.925, -5.408], [-6.555, 10.925, -5.408], [2.185, 6.555, -5.408], [-2.185, 6.555, -5.408], [-6.555, 15.295, -5.408], [2.185, 2.185, -5.408], [-6.555, 8.74, -3.863], [-6.555, 13.11, -3.863], [-2.185, 4.37, -3.863], [-2.185, 8.74, -3.863], [-10.925, 13.11, -3.863], [2.185, 4.37, -3.863], [0.0, 8.74, -2.318], [-4.37, 8.74, -2.318], [-8.74, 17.48, -2.318], [0.0, 4.37, -2.318], [-4.37, 13.11, -2.318], [-8.74, 13.11, -2.318], [-4.37, 6.555, -0.772], [-4.37, 10.925, -0.772], [0.0, 2.185, -0.772], [0.0, 6.555, -0.772], [-8.74, 10.925, -0.772], [-8.74, 15.295, -0.772], [2.185, 6.555, 0.772], [-2.185, 6.555, 0.772], [-6.555, 15.295, 0.772], [2.185, 2.185, 0.772], [-2.185, 10.925, 0.772], [-6.555, 10.925, 0.772], [-2.185, 4.37, 2.318], [-2.185, 8.74, 2.318], [-10.925, 13.11, 2.318], [2.185, 4.37, 2.318], [-6.555, 8.74, 2.318], [-6.555, 13.11, 2.318], [-8.74, 17.48, 3.863], [0.0, 4.37, 3.863], [-4.37, 13.11, 3.863], [-8.74, 13.11, 3.863], [0.0, 8.74, 3.863], [-4.37, 8.74, 3.863], [0.0, 2.185, 5.408], [0.0, 6.555, 5.408], [-8.74, 10.925, 5.408], [-8.74, 15.295, 5.408], [-4.37, 6.555, 5.408], [-4.37, 10.925, 5.408], [-6.542, 15.25, 6.902], [2.181, 2.197, 6.864], [-2.175, 10.891, 7.043], [-6.537, 10.866, 6.944], [2.157, 6.642, 6.91], [-2.207, 6.568, 7.034], [-10.719, 13.11, 8.299], [2.077, 4.413, 8.33], [-6.452, 13.059, 8.468], [-2.292, 4.333, 8.599], [-6.42, 8.778, 8.616], [-2.157, 8.72, 8.688], [-13.036, 13.077, 9.503], [-8.662, 8.933, 10.042], [-0.035, 4.242, 10.043], [-8.568, 13.183, 10.043], [-4.302, 8.883, 10.361], [-0.035, 8.543, 10.405], [-9.031, 15.486, 11.179], [0.421, 1.86, 11.342], [-9.688, 11.135, 11.388], [-4.69, 6.524, 11.929], [-4.047, 11.501, 11.998], [-1.061, 5.84, 12.015], [2.156, 5.151, 12.05], [-7.526, 12.294, 12.378], [-0.629, 8.345, 13.317], [-4.34, 9.011, 13.325], [-7.295, 14.769, 13.357], [-7.996, 9.746, 13.355], [-1.395, 3.253, 13.372], [2.268, 2.54, 13.396], [0.017, 0.289, 14.244], [-6.528, 6.82, 14.246], [-2.885, 6.103, 14.296], [-9.481, 12.592, 14.329], [-5.835, 11.875, 14.326], [0.697, 5.395, 14.45], [-2.482, 8.744, 15.186], [-6.139, 9.427, 15.222], [-3.215, 3.649, 15.243], [-9.792, 10.128, 15.256], [0.428, 2.908, 15.265], [-9.041, 15.271, 15.272], [-11.097, 14.216, 15.798], [-4.523, 7.674, 15.796], [-8.169, 8.37, 15.814], [-1.59, 1.852, 15.824], [-0.905, 6.993, 15.837], [-7.469, 13.458, 15.845], [-11.413, 11.732, 16.786], [-7.786, 10.98, 16.801], [2.437, 3.735, 16.788], [-4.862, 5.205, 16.783], [-1.217, 4.474, 16.799], [-4.131, 10.27, 16.782], [-9.248, 13.917, 17.808], [-5.594, 13.183, 17.805], [0.254, 1.545, 17.799], [-2.679, 7.394, 17.797], [0.981, 6.656, 17.795], [-6.312, 8.102, 17.795], [-9.645, 11.29, 18.777], [-5.988, 10.572, 18.773], [-8.899, 16.399, 18.761], [-3.065, 4.768, 18.761], [0.581, 4.029, 18.758], [-2.341, 9.861, 18.765], [-11.244, 13.066, 19.352], [-7.608, 12.339, 19.35], [2.616, 5.066, 19.338], [-4.673, 6.533, 19.34], [-1.026, 5.809, 19.334], [-3.952, 11.618, 19.349], [-7.297, 14.816, 20.329], [-8.001, 9.722, 20.322], [2.212, 2.436, 20.307], [-0.688, 8.286, 20.307], [-1.415, 3.18, 20.306], [-4.341, 9.005, 20.326], [-9.469, 12.627, 21.324], [-5.824, 11.916, 21.328], [0.013, 0.243, 21.323], [-2.874, 6.109, 21.31], [0.769, 5.362, 21.3], [-6.515, 6.828, 21.321]]}, "structure_relaxed_in_r2scan": {"lattice_angstrom": [[4.37, 4.37, 0.0], [-13.11, 13.11, 0.0], [-2.007, -0.602, 39.156]], "species": ["Si", "Si", "Si", "Si", "Si", "Si", "Si", "Si", "Si", "Si", "Si", "Si", "Hf", "Hf", "Hf", "Hf", "Hf", "Hf", "Hf", "Hf", "Hf", "Hf", "Hf", "Hf", "Sb", "Sb", "Sb", "Sb", "Al", "Al", "Al", "Al", "Al", "Sb", "Sb", "Al", "Sb", "Sb", "Sb", "Sb", "Sb", "Sb", "Al", "Al", "Al", "Al", "Al", "Al", "Sb", "Sb", "Sb", "Sb", "Sb", "Sb", "Al", "Al", "Al", "Al", "Al", "Al", "Sb", "Sb", "Sb", "Sb", "Sb", "Sb", "Al", "Al", "Al", "Al", "Al", "Al", "Sb", "Sb", "Sb", "Sb", "Sb", "Sb", "Al", "Al", "Al", "Al", "Al", "Al", "Sb", "Sb", "Sb", "Sb", "Sb", "Sb", "Al", "Al", "Al", "Al", "Al", "Al", "Sb", "Sb", "Sb", "Sb", "Sb", "Sb", "Al", "Al", "Al", "Al", "Al", "Al", "Sb", "Sb", "Sb", "Sb", "Sb", "Sb", "Al", "Al", "Al", "Al", "Al", "Al", "Sb", "Sb", "Sb", "Sb", "Sb", "Sb", "Sb", "Si", "Hf", "Hf", "Hf", "Hf", "Hf", "Hf", "Hf", "Hf", "Hf", "Hf", "Hf", "Hf", "Si", "Si", "Si", "Si", "Si", "Si", "Si", "Si", "Si", "Si", "Si", "Si", "Hf", "Hf", "Hf", "Hf", "Hf", "Hf", "Hf", "Hf", "Hf", "Hf", "Hf", "Hf", "Si", "Si", "Si", "Si", "Si", "Si", "Si", "Si", "Si", "Si", "Si", "Si", "Hf", "Hf", "Hf", "Hf", "Hf", "Hf", "Hf", "Hf", "Hf", "Hf", "Hf", "Hf"], "cartesian_positions_angstrom": [[-7.782, 10.755, -16.888], [-1.159, 4.234, -16.928], [-4.099, 10.049, -16.877], [-4.793, 4.962, -16.906], [2.499, 3.498, -16.897], [-11.431, 11.503, -16.855], [0.435, 2.449, -16.35], [-3.19, 3.18, -16.331], [-9.066, 14.779, -16.3], [-6.121, 8.968, -16.285], [-2.464, 8.272, -16.285], [-5.462, 14.082, -16.234], [0.887, 5.077, -15.463], [-6.422, 6.51, -15.394], [-9.441, 12.336, -15.381], [-5.777, 11.602, -15.372], [-2.739, 5.79, -15.39], [-13.041, 13.077, -15.202], [-7.952, 9.394, -14.456], [-0.571, 7.976, -14.452], [-10.867, 15.217, -14.46], [-1.329, 2.856, -14.467], [-4.26, 8.68, -14.406], [-7.319, 14.487, -14.329], [-3.894, 11.288, -13.024], [-7.768, 11.915, -13.039], [-0.683, 5.441, -13.046], [-4.681, 6.135, -12.952], [2.26, 4.786, -12.914], [-10.872, 12.702, -12.856], [-2.929, 3.939, -12.44], [-2.405, 7.611, -12.402], [-6.091, 9.749, -12.416], [-9.013, 15.779, -12.368], [0.362, 1.702, -12.379], [-2.164, 10.92, -11.012], [-6.446, 13.898, -10.208], [2.1, 5.029, -10.103], [-10.727, 12.449, -10.07], [-2.248, 8.539, -9.875], [-2.3, 3.585, -9.864], [-6.491, 8.93, -9.884], [-13.046, 13.108, -8.682], [-8.555, 13.209, -8.598], [-0.016, 4.305, -8.553], [-4.452, 13.296, -8.509], [-0.047, 8.595, -8.379], [-4.377, 8.764, -8.335], [-8.686, 11.058, -6.927], [-8.783, 15.353, -7.003], [-4.37, 6.493, -6.931], [-4.366, 11.045, -6.955], [0.051, 2.126, -7.0], [-0.05, 6.423, -6.885], [-2.185, 10.925, -5.408], [-6.555, 10.925, -5.408], [2.185, 6.555, -5.408], [-2.185, 6.555, -5.408], [-6.555, 15.295, -5.408], [2.185, 2.185, -5.408], [-6.555, 8.74, -3.863], [-6.555, 13.11, -3.863], [-2.185, 4.37, -3.863], [-2.185, 8.74, -3.863], [-10.925, 13.11, -3.863], [2.185, 4.37, -3.863], [0.0, 8.74, -2.318], [-4.37, 8.74, -2.318], [-8.74, 17.48, -2.318], [0.0, 4.37, -2.318], [-4.37, 13.11, -2.318], [-8.74, 13.11, -2.318], [-4.37, 6.555, -0.772], [-4.37, 10.925, -0.772], [0.0, 2.185, -0.772], [0.0, 6.555, -0.772], [-8.74, 10.925, -0.772], [-8.74, 15.295, -0.772], [2.185, 6.555, 0.772], [-2.185, 6.555, 0.772], [-6.555, 15.295, 0.772], [2.185, 2.185, 0.772], [-2.185, 10.925, 0.772], [-6.555, 10.925, 0.772], [-2.185, 4.37, 2.318], [-2.185, 8.74, 2.318], [-10.925, 13.11, 2.318], [2.185, 4.37, 2.318], [-6.555, 8.74, 2.318], [-6.555, 13.11, 2.318], [-8.74, 17.48, 3.863], [0.0, 4.37, 3.863], [-4.37, 13.11, 3.863], [-8.74, 13.11, 3.863], [0.0, 8.74, 3.863], [-4.37, 8.74, 3.863], [0.0, 2.185, 5.408], [0.0, 6.555, 5.408], [-8.74, 10.925, 5.408], [-8.74, 15.295, 5.408], [-4.37, 6.555, 5.408], [-4.37, 10.925, 5.408], [-6.555, 15.17, 6.873], [2.169, 2.266, 6.852], [-2.184, 10.903, 7.041], [-6.53, 10.853, 6.95], [2.153, 6.637, 6.924], [-2.206, 6.582, 7.024], [-10.961, 13.088, 8.134], [2.031, 4.43, 8.396], [-6.499, 13.028, 8.499], [-2.366, 4.358, 8.585], [-6.48, 8.765, 8.628], [-2.222, 8.733, 8.68], [-13.11, 13.0, 9.643], [-8.709, 8.931, 10.096], [-0.143, 4.237, 10.035], [-8.861, 13.135, 9.703], [-4.363, 8.853, 10.369], [-0.097, 8.594, 10.384], [-8.93, 15.25, 11.151], [0.474, 1.908, 11.326], [-9.601, 11.233, 11.406], [-4.646, 6.513, 11.973], [-4.007, 11.581, 12.077], [-0.958, 5.784, 12.107], [2.318, 5.031, 12.166], [-7.485, 12.401, 12.519], [-0.597, 8.319, 13.306], [-4.3, 9.048, 13.3], [-7.232, 14.868, 13.42], [-7.942, 9.823, 13.414], [-1.315, 3.22, 13.406], [2.368, 2.435, 13.4], [0.068, 0.285, 14.417], [-6.496, 6.853, 14.296], [-2.862, 6.105, 14.343], [-9.425, 12.623, 14.437], [-5.776, 11.914, 14.425], [0.757, 5.402, 14.506], [-2.442, 8.751, 15.179], [-6.076, 9.452, 15.245], [-3.172, 3.64, 15.248], [-9.744, 10.154, 15.315], [0.506, 2.898, 15.287], [-8.984, 15.291, 15.331], [-11.026, 14.224, 15.9], [-4.475, 7.682, 15.834], [-8.108, 8.402, 15.881], [-1.542, 1.865, 15.895], [-0.865, 6.988, 15.867], [-7.414, 13.489, 15.927], [-11.35, 11.748, 16.838], [-7.719, 11.0, 16.831], [2.486, 3.745, 16.813], [-4.816, 5.212, 16.767], [-1.17, 4.481, 16.787], [-4.072, 10.292, 16.783], [-9.195, 13.933, 17.887], [-5.547, 13.194, 17.868], [0.298, 1.556, 17.856], [-2.638, 7.391, 17.823], [1.012, 6.659, 17.833], [-6.261, 8.105, 17.842], [-9.592, 11.294, 18.803], [-5.933, 10.569, 18.779], [-8.856, 16.415, 18.779], [-3.026, 4.768, 18.749], [0.616, 4.038, 18.755], [-2.292, 9.856, 18.756], [-11.21, 13.089, 19.393], [-7.568, 12.36, 19.391], [2.637, 5.09, 19.36], [-4.641, 6.548, 19.358], [-1.004, 5.824, 19.344], [-3.913, 11.634, 19.376], [-7.262, 14.837, 20.314], [-7.96, 9.738, 20.302], [2.235, 2.462, 20.285], [-0.662, 8.292, 20.272], [-1.384, 3.195, 20.274], [-4.308, 9.018, 20.296], [-9.438, 12.637, 21.367], [-5.794, 11.923, 21.363], [0.037, 0.258, 21.348], [-2.851, 6.121, 21.318], [0.781, 5.382, 21.312], [-6.485, 6.835, 21.34]]}}, {"contact_face": "(100)", "contact_strains_percent": [1.8, -4.9], "area_angstrom2": 114.6, "formula": "Al50Hf48Sb54Si36", "electron_barrier_eV": 1.08, "hole_barrier_eV": 0.49, "interface_energy_J_per_m2": 1.45, "k_mesh": [4, 2, 1], "largest_force_eV_per_angstrom": 0.071, "relaxation_settled": true, "thickest_mixed_layer_angstrom": 0.0, "contact_atoms": 84, "contact_atoms_over_3.6_angstrom_from_the_semiconductors": 60, "structure_from_the_learned_potential": {"lattice_angstrom": [[8.74, 0.0, 0.0], [0.0, 13.11, 0.0], [4.062, 5.996, 38.782]], "species": ["Si", "Si", "Si", "Si", "Si", "Si", "Si", "Si", "Si", "Si", "Si", "Si", "Hf", "Hf", "Hf", "Hf", "Hf", "Hf", "Hf", "Hf", "Hf", "Hf", "Hf", "Hf", "Sb", "Sb", "Al", "Sb", "Sb", "Sb", "Al", "Al", "Al", "Al", "Al", "Sb", "Al", "Sb", "Sb", "Sb", "Sb", "Sb", "Sb", "Al", "Al", "Al", "Al", "Al", "Al", "Sb", "Sb", "Sb", "Sb", "Sb", "Sb", "Al", "Al", "Al", "Al", "Al", "Al", "Sb", "Sb", "Sb", "Sb", "Sb", "Sb", "Al", "Al", "Al", "Al", "Al", "Al", "Sb", "Sb", "Sb", "Sb", "Sb", "Sb", "Al", "Al", "Al", "Al", "Al", "Al", "Sb", "Sb", "Sb", "Sb", "Sb", "Sb", "Al", "Al", "Al", "Al", "Al", "Al", "Sb", "Sb", "Sb", "Sb", "Sb", "Sb", "Al", "Al", "Al", "Al", "Al", "Al", "Sb", "Sb", "Sb", "Sb", "Sb", "Sb", "Al", "Al", "Al", "Al", "Al", "Al", "Sb", "Al", "Sb", "Sb", "Sb", "Sb", "Sb", "Hf", "Hf", "Hf", "Hf", "Hf", "Hf", "Hf", "Hf", "Hf", "Hf", "Hf", "Hf", "Si", "Si", "Si", "Si", "Si", "Si", "Si", "Si", "Si", "Si", "Si", "Si", "Hf", "Hf", "Hf", "Hf", "Hf", "Hf", "Hf", "Hf", "Hf", "Hf", "Hf", "Hf", "Si", "Si", "Si", "Si", "Si", "Si", "Si", "Si", "Si", "Si", "Si", "Si", "Hf", "Hf", "Hf", "Hf", "Hf", "Hf", "Hf", "Hf", "Hf", "Hf", "Hf", "Hf"], "cartesian_positions_angstrom": [[4.762, 3.948, -16.953], [1.813, 6.142, -16.942], [1.809, 12.73, -16.897], [4.763, 10.514, -16.897], [7.668, 8.371, -16.882], [7.724, 1.786, -16.854], [5.434, 1.684, -16.335], [5.412, 8.221, -16.333], [2.495, 3.835, -16.305], [8.274, 12.603, -16.277], [2.47, 10.448, -16.28], [8.298, 6.077, -16.255], [4.024, 6.108, -15.566], [4.013, 12.692, -15.505], [1.112, 8.311, -15.457], [6.935, 3.956, -15.458], [6.909, 10.505, -15.296], [1.168, 1.704, -15.246], [4.009, 9.308, -14.451], [1.126, 4.996, -14.425], [4.067, 2.78, -14.393], [1.065, 11.694, -14.362], [6.87, 0.648, -14.343], [6.869, 7.213, -14.296], [2.612, 7.133, -13.24], [5.248, 5.045, -13.229], [2.97, 0.551, -13.043], [4.976, 11.65, -13.019], [8.705, 9.35, -12.996], [8.232, 3.052, -13.0], [0.478, 0.611, -12.455], [5.968, 9.139, -12.406], [2.222, 3.01, -12.325], [7.558, 11.716, -12.252], [5.747, 2.232, -11.912], [7.56, 6.566, -11.352], [1.52, 6.732, -10.801], [2.161, 12.691, -10.361], [6.606, 0.133, -10.15], [2.168, 9.178, -10.025], [6.555, 4.174, -10.026], [2.193, 4.312, -9.977], [6.52, 8.823, -9.834], [4.33, 13.052, -8.656], [0.067, 0.065, -8.622], [0.093, 8.878, -8.425], [8.738, 4.272, -8.457], [4.382, 4.369, -8.47], [4.231, 8.694, -8.438], [4.376, 2.121, -7.015], [4.358, 6.524, -6.918], [4.377, 10.933, -6.974], [0.022, 2.135, -6.921], [-0.008, 6.566, -7.004], [-0.011, 11.054, -6.928], [6.555, 10.925, -5.408], [6.555, 2.185, -5.408], [6.555, 6.555, -5.408], [2.185, 10.925, -5.408], [2.185, 2.185, -5.408], [2.185, 6.555, -5.408], [6.555, 0.0, -3.863], [6.555, 4.37, -3.863], [6.555, 8.74, -3.863], [2.185, 0.0, -3.863], [2.185, 4.37, -3.863], [2.185, 8.74, -3.863], [0.0, 8.74, -2.318], [0.0, 13.11, -2.318], [0.0, 4.37, -2.318], [4.37, 8.74, -2.318], [4.37, 13.11, -2.318], [4.37, 4.37, -2.318], [0.0, 10.925, -0.772], [0.0, 2.185, -0.772], [0.0, 6.555, -0.772], [4.37, 10.925, -0.772], [4.37, 2.185, -0.772], [4.37, 6.555, -0.772], [2.185, 6.555, 0.772], [2.185, 10.925, 0.772], [2.185, 2.185, 0.772], [6.555, 6.555, 0.772], [6.555, 10.925, 0.772], [6.555, 2.185, 0.772], [2.185, 8.74, 2.318], [2.185, 0.0, 2.318], [2.185, 4.37, 2.318], [6.555, 8.74, 2.318], [6.555, 0.0, 2.318], [6.555, 4.37, 2.318], [4.37, 4.37, 3.863], [4.37, 8.74, 3.863], [4.37, 13.11, 3.863], [0.0, 4.37, 3.863], [0.0, 8.74, 3.863], [0.0, 13.11, 3.863], [4.37, 6.555, 5.408], [4.37, 10.925, 5.408], [4.37, 2.185, 5.408], [0.0, 6.555, 5.408], [0.0, 10.925, 5.408], [0.0, 2.185, 5.408], [6.552, 2.217, 6.904], [6.569, 6.575, 6.957], [6.521, 10.844, 6.97], [2.172, 2.25, 6.972], [2.172, 6.557, 7.02], [2.232, 10.913, 6.944], [6.544, 0.02, 8.321], [6.471, 4.392, 8.418], [2.2, 0.026, 8.409], [2.213, 8.765, 8.547], [1.978, 4.383, 8.61], [6.606, 8.655, 8.595], [8.691, 12.071, 9.515], [4.415, 0.247, 9.933], [0.043, 9.44, 10.076], [8.522, 4.23, 10.218], [3.618, 8.616, 10.834], [5.494, 4.918, 10.821], [5.314, 10.998, 10.972], [6.246, 8.347, 11.354], [2.864, 4.538, 11.526], [0.013, 6.703, 11.529], [2.348, 11.145, 11.55], [5.823, 2.166, 11.582], [0.014, 0.319, 11.76], [7.507, 10.948, 12.766], [4.42, 6.658, 12.839], [4.361, 0.01, 12.874], [7.361, 4.438, 12.903], [1.45, 2.424, 12.914], [1.455, 8.78, 12.913], [4.375, 9.882, 13.726], [4.36, 3.348, 13.894], [1.444, 5.564, 13.918], [7.275, 7.72, 13.927], [7.237, 1.203, 13.984], [1.438, 12.123, 14.041], [5.954, 12.131, 14.724], [2.987, 1.245, 14.767], [5.91, 5.606, 14.785], [3.015, 7.792, 14.792], [0.093, 9.956, 14.837], [0.067, 3.454, 14.855], [6.528, 9.87, 15.34], [3.676, 12.015, 15.371], [3.638, 5.508, 15.385], [0.728, 7.682, 15.415], [6.523, 3.338, 15.426], [0.719, 1.181, 15.429], [8.066, 12.112, 16.359], [8.061, 5.569, 16.368], [5.148, 1.17, 16.344], [2.268, 9.916, 16.345], [5.166, 7.74, 16.342], [2.251, 3.38, 16.355], [2.26, 0.083, 17.373], [2.256, 6.648, 17.393], [8.061, 2.291, 17.409], [5.179, 11.009, 17.374], [8.064, 8.836, 17.382], [5.149, 4.475, 17.399], [0.732, 10.951, 18.339], [0.716, 4.412, 18.351], [6.54, 0.039, 18.346], [3.647, 8.774, 18.334], [6.542, 6.593, 18.351], [3.629, 2.221, 18.336], [0.085, 0.138, 18.92], [0.083, 6.7, 18.934], [5.896, 2.335, 18.942], [3.012, 11.062, 18.923], [5.911, 8.876, 18.942], [2.99, 4.509, 18.94], [7.293, 11.002, 19.871], [7.287, 4.458, 19.905], [4.364, 0.092, 19.89], [1.495, 8.804, 19.884], [4.372, 6.636, 19.895], [1.468, 2.265, 19.887], [1.488, 12.096, 20.902], [1.473, 5.538, 20.93], [7.291, 1.178, 20.916], [4.385, 9.915, 20.933], [7.296, 7.716, 20.924], [4.367, 3.372, 20.938]]}, "structure_relaxed_in_r2scan": {"lattice_angstrom": [[8.74, 0.0, 0.0], [0.0, 13.11, 0.0], [4.053, 5.985, 38.751]], "species": ["Si", "Si", "Si", "Si", "Si", "Si", "Si", "Si", "Si", "Si", "Si", "Si", "Hf", "Hf", "Hf", "Hf", "Hf", "Hf", "Hf", "Hf", "Hf", "Hf", "Hf", "Hf", "Sb", "Sb", "Al", "Sb", "Sb", "Sb", "Al", "Al", "Al", "Al", "Al", "Sb", "Al", "Sb", "Sb", "Sb", "Sb", "Sb", "Sb", "Al", "Al", "Al", "Al", "Al", "Al", "Sb", "Sb", "Sb", "Sb", "Sb", "Sb", "Al", "Al", "Al", "Al", "Al", "Al", "Sb", "Sb", "Sb", "Sb", "Sb", "Sb", "Al", "Al", "Al", "Al", "Al", "Al", "Sb", "Sb", "Sb", "Sb", "Sb", "Sb", "Al", "Al", "Al", "Al", "Al", "Al", "Sb", "Sb", "Sb", "Sb", "Sb", "Sb", "Al", "Al", "Al", "Al", "Al", "Al", "Sb", "Sb", "Sb", "Sb", "Sb", "Sb", "Al", "Al", "Al", "Al", "Al", "Al", "Sb", "Sb", "Sb", "Sb", "Sb", "Sb", "Al", "Al", "Al", "Al", "Al", "Al", "Sb", "Al", "Sb", "Sb", "Sb", "Sb", "Sb", "Hf", "Hf", "Hf", "Hf", "Hf", "Hf", "Hf", "Hf", "Hf", "Hf", "Hf", "Hf", "Si", "Si", "Si", "Si", "Si", "Si", "Si", "Si", "Si", "Si", "Si", "Si", "Hf", "Hf", "Hf", "Hf", "Hf", "Hf", "Hf", "Hf", "Hf", "Hf", "Hf", "Hf", "Si", "Si", "Si", "Si", "Si", "Si", "Si", "Si", "Si", "Si", "Si", "Si", "Hf", "Hf", "Hf", "Hf", "Hf", "Hf", "Hf", "Hf", "Hf", "Hf", "Hf", "Hf"], "cartesian_positions_angstrom": [[4.77, 3.976, -16.974], [1.827, 6.155, -16.962], [1.808, 12.752, -16.907], [4.769, 10.524, -16.919], [7.676, 8.396, -16.908], [7.731, 1.809, -16.861], [5.438, 1.69, -16.356], [5.427, 8.221, -16.335], [2.498, 3.844, -16.32], [8.268, 12.623, -16.253], [2.476, 10.451, -16.284], [8.31, 6.08, -16.26], [4.036, 6.113, -15.575], [4.016, 12.694, -15.534], [1.119, 8.302, -15.465], [6.928, 3.959, -15.446], [6.914, 10.499, -15.313], [1.183, 1.709, -15.233], [3.998, 9.308, -14.472], [1.128, 5.013, -14.432], [4.074, 2.77, -14.427], [1.058, 11.678, -14.359], [6.83, 0.691, -14.324], [6.876, 7.202, -14.316], [2.629, 7.143, -13.236], [5.198, 5.056, -13.206], [2.977, 0.566, -13.1], [4.977, 11.644, -13.062], [8.692, 9.353, -13.024], [8.27, 3.047, -13.017], [0.497, 0.617, -12.466], [5.958, 9.129, -12.413], [2.254, 3.043, -12.366], [7.549, 11.726, -12.266], [5.727, 2.261, -11.937], [7.581, 6.538, -11.375], [1.559, 6.666, -10.806], [2.127, 12.782, -10.356], [6.615, 0.09, -10.139], [2.171, 9.108, -10.044], [6.562, 4.168, -10.031], [2.192, 4.246, -9.964], [6.522, 8.754, -9.829], [4.326, 13.052, -8.665], [0.063, 0.066, -8.596], [0.107, 8.863, -8.425], [8.74, 4.263, -8.444], [4.385, 4.363, -8.463], [4.212, 8.673, -8.432], [4.382, 2.113, -7.011], [4.36, 6.515, -6.909], [4.367, 10.928, -6.98], [0.018, 2.133, -6.908], [-0.013, 6.562, -6.997], [-0.004, 11.037, -6.928], [6.555, 10.925, -5.408], [6.555, 2.185, -5.408], [6.555, 6.555, -5.408], [2.185, 10.925, -5.408], [2.185, 2.185, -5.408], [2.185, 6.555, -5.408], [6.555, 0.0, -3.863], [6.555, 4.37, -3.863], [6.555, 8.74, -3.863], [2.185, 0.0, -3.863], [2.185, 4.37, -3.863], [2.185, 8.74, -3.863], [0.0, 8.74, -2.318], [0.0, 13.11, -2.318], [0.0, 4.37, -2.318], [4.37, 8.74, -2.318], [4.37, 13.11, -2.318], [4.37, 4.37, -2.318], [0.0, 10.925, -0.772], [0.0, 2.185, -0.772], [0.0, 6.555, -0.772], [4.37, 10.925, -0.772], [4.37, 2.185, -0.772], [4.37, 6.555, -0.772], [2.185, 6.555, 0.772], [2.185, 10.925, 0.772], [2.185, 2.185, 0.772], [6.555, 6.555, 0.772], [6.555, 10.925, 0.772], [6.555, 2.185, 0.772], [2.185, 8.74, 2.318], [2.185, 0.0, 2.318], [2.185, 4.37, 2.318], [6.555, 8.74, 2.318], [6.555, 0.0, 2.318], [6.555, 4.37, 2.318], [4.37, 4.37, 3.863], [4.37, 8.74, 3.863], [4.37, 13.11, 3.863], [0.0, 4.37, 3.863], [0.0, 8.74, 3.863], [0.0, 13.11, 3.863], [4.37, 6.555, 5.408], [4.37, 10.925, 5.408], [4.37, 2.185, 5.408], [0.0, 6.555, 5.408], [0.0, 10.925, 5.408], [0.0, 2.185, 5.408], [6.551, 2.238, 6.889], [6.575, 6.587, 6.943], [6.52, 10.863, 6.965], [2.168, 2.252, 6.976], [2.164, 6.536, 7.027], [2.241, 10.892, 6.949], [6.539, 0.039, 8.314], [6.391, 4.411, 8.399], [2.202, 0.02, 8.4], [2.22, 8.741, 8.568], [1.891, 4.36, 8.649], [6.628, 8.675, 8.604], [8.686, 12.139, 9.532], [4.424, 0.212, 9.931], [0.067, 9.494, 10.093], [8.409, 4.199, 10.228], [3.657, 8.589, 10.836], [5.506, 4.935, 10.835], [5.333, 10.973, 11.013], [6.277, 8.216, 11.342], [2.878, 4.569, 11.574], [0.019, 6.725, 11.574], [2.336, 11.129, 11.55], [5.766, 2.166, 11.609], [0.048, 0.331, 11.801], [7.53, 11.001, 12.807], [4.442, 6.663, 12.876], [4.364, 0.009, 12.908], [7.374, 4.435, 12.903], [1.472, 2.445, 12.923], [1.432, 8.818, 12.935], [4.405, 9.876, 13.691], [4.373, 3.363, 13.914], [1.455, 5.567, 13.946], [7.304, 7.712, 13.962], [7.243, 1.207, 13.993], [1.476, 12.127, 14.057], [5.957, 12.145, 14.753], [2.998, 1.258, 14.782], [5.927, 5.599, 14.796], [3.014, 7.789, 14.791], [0.091, 9.965, 14.862], [0.067, 3.456, 14.861], [6.528, 9.856, 15.363], [3.685, 11.995, 15.398], [3.65, 5.504, 15.417], [0.737, 7.676, 15.447], [6.528, 3.32, 15.456], [0.724, 1.166, 15.451], [8.066, 12.111, 16.356], [8.07, 5.557, 16.368], [5.152, 1.167, 16.346], [2.27, 9.909, 16.341], [5.173, 7.719, 16.341], [2.255, 3.378, 16.354], [2.259, 0.072, 17.383], [2.252, 6.638, 17.402], [8.057, 2.275, 17.423], [5.176, 11.0, 17.395], [8.06, 8.827, 17.398], [5.146, 4.466, 17.417], [0.734, 10.938, 18.316], [0.716, 4.394, 18.334], [6.543, 0.026, 18.33], [3.65, 8.759, 18.31], [6.545, 6.576, 18.336], [3.634, 2.211, 18.321], [0.091, 0.155, 18.917], [0.086, 6.715, 18.932], [5.898, 2.348, 18.951], [3.011, 11.079, 18.917], [5.909, 8.892, 18.936], [2.991, 4.527, 18.941], [7.306, 11.014, 19.824], [7.291, 4.471, 19.872], [4.372, 0.102, 19.853], [1.504, 8.821, 19.845], [4.381, 6.656, 19.86], [1.474, 2.28, 19.843], [1.49, 12.106, 20.884], [1.473, 5.539, 20.917], [7.299, 1.179, 20.902], [4.374, 9.928, 20.911], [7.292, 7.728, 20.897], [4.364, 3.393, 20.93]]}}, {"contact_face": "(100)", "contact_strains_percent": [3.5, -6.5], "area_angstrom2": 95.5, "formula": "Al40Hf51Sb48Si40", "electron_barrier_eV": 1.1, "hole_barrier_eV": 0.47, "interface_energy_J_per_m2": 1.32, "rough_electron_barriers_at_the_semiconductors_upper_and_lower_faces_from_the_field_in_its_middle_eV": [1.0, 1.21], "k_mesh": [4, 2, 1], "largest_force_eV_per_angstrom": 0.096, "relaxation_settled": true, "thickest_mixed_layer_angstrom": 0.5, "contact_atoms": 91, "contact_atoms_over_3.6_angstrom_from_the_semiconductors": 70, "structure_from_the_learned_potential": {"lattice_angstrom": [[4.37, 4.37, 0.0], [-13.11, 8.74, 0.0], [0.282, 0.661, 43.236]], "species": ["Si", "Si", "Si", "Si", "Si", "Si", "Si", "Si", "Si", "Si", "Hf", "Hf", "Hf", "Hf", "Hf", "Hf", "Hf", "Hf", "Hf", "Hf", "Sb", "Sb", "Sb", "Al", "Hf", "Sb", "Sb", "Sb", "Al", "Al", "Al", "Al", "Sb", "Sb", "Sb", "Sb", "Sb", "Al", "Al", "Al", "Al", "Al", "Sb", "Sb", "Sb", "Sb", "Sb", "Al", "Al", "Al", "Al", "Al", "Sb", "Sb", "Sb", "Sb", "Sb", "Al", "Al", "Al", "Al", "Al", "Sb", "Sb", "Sb", "Sb", "Sb", "Al", "Al", "Al", "Al", "Al", "Sb", "Sb", "Sb", "Sb", "Sb", "Al", "Al", "Al", "Al", "Al", "Sb", "Sb", "Sb", "Sb", "Sb", "Al", "Al", "Al", "Al", "Al", "Sb", "Sb", "Sb", "Sb", "Sb", "Al", "Al", "Al", "Al", "Al", "Sb", "Sb", "Sb", "Sb", "Sb", "Sb", "Sb", "Hf", "Hf", "Hf", "Hf", "Hf", "Hf", "Hf", "Hf", "Hf", "Hf", "Si", "Si", "Si", "Si", "Si", "Si", "Si", "Si", "Si", "Si", "Hf", "Hf", "Hf", "Hf", "Hf", "Hf", "Hf", "Hf", "Hf", "Hf", "Si", "Si", "Si", "Si", "Si", "Si", "Si", "Si", "Si", "Si", "Hf", "Hf", "Hf", "Hf", "Hf", "Hf", "Hf", "Hf", "Hf", "Hf", "Si", "Si", "Si", "Si", "Si", "Si", "Si", "Si", "Si", "Si", "Hf", "Hf", "Hf", "Hf", "Hf", "Hf", "Hf", "Hf", "Hf", "Hf"], "cartesian_positions_angstrom": [[-0.958, 4.204, -17.259], [-4.432, 5.055, -17.245], [2.582, 3.312, -17.22], [-7.957, 5.944, -17.19], [-7.108, 11.217, -17.163], [0.509, 2.302, -16.67], [-2.984, 3.184, -16.683], [-9.107, 10.139, -16.625], [-2.08, 8.412, -16.613], [-5.602, 9.298, -16.582], [1.083, 5.021, -15.802], [-5.902, 6.744, -15.773], [-2.441, 5.884, -15.718], [-9.499, 7.649, -15.647], [-8.652, 12.917, -15.44], [-10.855, 10.686, -14.75], [-1.227, 2.862, -14.76], [-4.643, 3.686, -14.697], [-7.346, 9.885, -14.675], [-3.779, 8.899, -14.676], [-7.535, 7.274, -13.467], [-0.619, 5.43, -13.367], [-4.333, 6.261, -13.242], [-10.937, 8.185, -13.081], [2.074, 4.717, -12.955], [-8.944, 11.255, -12.703], [0.253, 1.704, -12.665], [-5.39, 10.078, -12.551], [-2.065, 7.744, -12.545], [-2.758, 3.715, -12.455], [-6.207, 6.653, -11.195], [2.192, 2.318, -10.871], [-10.867, 8.547, -10.132], [-2.288, 4.709, -10.051], [-2.174, 8.66, -10.035], [2.091, 4.795, -10.0], [-6.468, 8.939, -9.944], [0.0, 0.004, -8.581], [-0.124, 4.364, -8.55], [-8.731, 8.71, -8.516], [-4.35, 4.308, -8.502], [-4.341, 8.707, -8.432], [0.012, 2.176, -6.986], [-8.712, 6.552, -6.935], [-8.753, 10.928, -6.992], [-0.016, 6.516, -6.935], [-4.377, 6.503, -6.935], [-6.555, 10.925, -5.408], [-2.185, 6.555, -5.408], [-6.555, 6.555, -5.408], [2.185, 2.185, -5.408], [-2.185, 2.185, -5.408], [-10.925, 8.74, -3.863], [-6.555, 4.37, -3.863], [-6.555, 8.74, -3.863], [2.185, 4.37, -3.863], [-2.185, 4.37, -3.863], [-4.37, 8.74, -2.318], [0.0, 4.37, -2.318], [-4.37, 4.37, -2.318], [-8.74, 8.74, -2.318], [-8.74, 13.11, -2.318], [-8.74, 6.555, -0.772], [0.0, 6.555, -0.772], [-4.37, 6.555, -0.772], [-8.74, 10.925, -0.772], [0.0, 2.185, -0.772], [-2.185, 6.555, 0.772], [2.185, 2.185, 0.772], [-2.185, 2.185, 0.772], [-6.555, 6.555, 0.772], [-6.555, 10.925, 0.772], [-6.555, 4.37, 2.318], [2.185, 4.37, 2.318], [-2.185, 4.37, 2.318], [-6.555, 8.74, 2.318], [-10.925, 8.74, 2.318], [0.0, 4.37, 3.863], [-8.74, 8.74, 3.863], [-8.74, 13.11, 3.863], [-4.37, 4.37, 3.863], [-4.37, 8.74, 3.863], [0.0, 6.555, 5.408], [-8.74, 10.925, 5.408], [0.0, 2.185, 5.408], [-4.37, 6.555, 5.408], [-8.74, 6.555, 5.408], [2.221, 2.099, 7.021], [-6.569, 6.671, 6.897], [-6.594, 11.008, 7.02], [-2.173, 2.062, 6.898], [-2.186, 6.548, 6.921], [-6.598, 4.464, 8.339], [-2.137, 4.265, 8.342], [-6.778, 8.782, 8.536], [2.408, 4.323, 8.539], [-10.922, 8.738, 8.739], [-4.478, 8.887, 9.787], [0.112, 4.213, 9.8], [-4.37, 4.36, 9.806], [0.05, 0.192, 10.443], [-8.784, 8.532, 10.447], [-4.075, 6.668, 11.135], [-0.337, 6.425, 11.142], [-8.751, 10.922, 12.008], [0.83, 2.935, 12.1], [-5.215, 10.157, 12.094], [-2.482, 3.835, 12.288], [-6.252, 4.878, 12.295], [-9.163, 8.342, 13.361], [0.353, 0.393, 13.374], [-2.228, 6.551, 13.384], [-5.7, 7.486, 13.446], [1.23, 5.621, 13.471], [-10.49, 11.352, 14.411], [-6.986, 10.49, 14.407], [-7.891, 5.29, 14.544], [-4.36, 4.373, 14.548], [-0.844, 3.46, 14.555], [-10.995, 8.624, 15.274], [2.991, 5.115, 15.341], [-7.514, 7.792, 15.344], [-4.014, 6.906, 15.359], [-0.534, 6.019, 15.368], [-8.985, 9.658, 15.928], [0.657, 1.741, 15.955], [-2.001, 7.91, 15.988], [-5.506, 8.788, 15.984], [-2.87, 2.627, 15.992], [-8.585, 12.178, 16.898], [-9.484, 6.958, 16.91], [1.024, 4.306, 16.923], [-2.489, 5.192, 16.935], [-5.985, 6.088, 16.936], [-10.772, 9.995, 17.954], [-7.306, 9.137, 17.964], [-1.156, 2.126, 17.964], [-0.305, 7.381, 17.978], [-3.806, 8.263, 17.977], [-6.796, 11.847, 18.912], [-7.682, 6.608, 18.92], [2.831, 3.969, 18.906], [-0.675, 4.846, 18.918], [-4.183, 5.73, 18.927], [0.813, 2.961, 19.511], [-8.811, 10.836, 19.517], [-2.693, 3.838, 19.516], [-6.201, 4.723, 19.523], [-5.328, 9.967, 19.52], [0.428, 0.432, 20.463], [-9.197, 8.306, 20.47], [1.302, 5.672, 20.459], [-2.207, 6.553, 20.468], [-5.711, 7.434, 20.474], [2.612, 2.618, 21.512], [-7.013, 10.491, 21.522], [-0.882, 3.49, 21.505], [-4.39, 4.372, 21.508], [-3.524, 9.622, 21.518], [-10.992, 8.648, 22.464], [-7.51, 7.779, 22.478], [2.997, 5.149, 22.45], [-0.503, 6.027, 22.446], [-4.014, 6.909, 22.462], [0.642, 1.785, 23.058], [-8.982, 9.657, 23.079], [-2.86, 2.666, 23.041], [-1.995, 7.918, 23.051], [-5.491, 8.795, 23.077], [-8.59, 12.181, 24.011], [-9.484, 6.953, 24.049], [1.031, 4.323, 24.002], [-2.478, 5.201, 23.984], [-5.983, 6.077, 24.024], [-10.796, 9.994, 25.071], [-7.288, 9.135, 25.083], [-1.164, 2.139, 25.027], [-0.301, 7.385, 25.029], [-3.78, 8.267, 25.062]]}, "structure_relaxed_in_r2scan": {"lattice_angstrom": [[4.37, 4.37, 0.0], [-13.11, 8.74, 0.0], [0.278, 0.669, 43.192]], "species": ["Si", "Si", "Si", "Si", "Si", "Si", "Si", "Si", "Si", "Si", "Hf", "Hf", "Hf", "Hf", "Hf", "Hf", "Hf", "Hf", "Hf", "Hf", "Sb", "Sb", "Sb", "Al", "Hf", "Sb", "Sb", "Sb", "Al", "Al", "Al", "Al", "Sb", "Sb", "Sb", "Sb", "Sb", "Al", "Al", "Al", "Al", "Al", "Sb", "Sb", "Sb", "Sb", "Sb", "Al", "Al", "Al", "Al", "Al", "Sb", "Sb", "Sb", "Sb", "Sb", "Al", "Al", "Al", "Al", "Al", "Sb", "Sb", "Sb", "Sb", "Sb", "Al", "Al", "Al", "Al", "Al", "Sb", "Sb", "Sb", "Sb", "Sb", "Al", "Al", "Al", "Al", "Al", "Sb", "Sb", "Sb", "Sb", "Sb", "Al", "Al", "Al", "Al", "Al", "Sb", "Sb", "Sb", "Sb", "Sb", "Al", "Al", "Al", "Al", "Al", "Sb", "Sb", "Sb", "Sb", "Sb", "Sb", "Sb", "Hf", "Hf", "Hf", "Hf", "Hf", "Hf", "Hf", "Hf", "Hf", "Hf", "Si", "Si", "Si", "Si", "Si", "Si", "Si", "Si", "Si", "Si", "Hf", "Hf", "Hf", "Hf", "Hf", "Hf", "Hf", "Hf", "Hf", "Hf", "Si", "Si", "Si", "Si", "Si", "Si", "Si", "Si", "Si", "Si", "Hf", "Hf", "Hf", "Hf", "Hf", "Hf", "Hf", "Hf", "Hf", "Hf", "Si", "Si", "Si", "Si", "Si", "Si", "Si", "Si", "Si", "Si", "Hf", "Hf", "Hf", "Hf", "Hf", "Hf", "Hf", "Hf", "Hf", "Hf"], "cartesian_positions_angstrom": [[-0.957, 4.191, -17.28], [-4.446, 5.041, -17.272], [2.579, 3.323, -17.255], [-7.962, 5.934, -17.215], [-7.12, 11.218, -17.206], [0.521, 2.309, -16.682], [-2.979, 3.185, -16.666], [-9.102, 10.127, -16.642], [-2.082, 8.404, -16.582], [-5.591, 9.279, -16.572], [1.071, 5.02, -15.841], [-5.89, 6.731, -15.806], [-2.442, 5.857, -15.74], [-9.507, 7.647, -15.713], [-8.648, 12.923, -15.513], [-10.831, 10.689, -14.774], [-1.209, 2.825, -14.769], [-4.646, 3.676, -14.681], [-7.36, 9.884, -14.687], [-3.787, 8.912, -14.637], [-7.527, 7.292, -13.509], [-0.604, 5.404, -13.377], [-4.317, 6.24, -13.248], [-10.878, 8.206, -13.138], [2.102, 4.712, -12.969], [-8.947, 11.276, -12.721], [0.299, 1.674, -12.665], [-5.432, 10.13, -12.515], [-2.072, 7.757, -12.565], [-2.728, 3.654, -12.45], [-6.214, 6.653, -11.21], [2.215, 2.334, -10.812], [-10.863, 8.566, -10.091], [-2.284, 4.771, -10.071], [-2.173, 8.66, -10.041], [2.083, 4.834, -10.009], [-6.496, 8.916, -9.917], [-0.002, 0.019, -8.56], [-0.136, 4.368, -8.551], [-8.74, 8.695, -8.465], [-4.337, 4.315, -8.504], [-4.341, 8.702, -8.43], [0.005, 2.185, -6.974], [-8.717, 6.528, -6.918], [-8.752, 10.934, -6.98], [-0.016, 6.518, -6.94], [-4.373, 6.501, -6.931], [-6.555, 10.925, -5.408], [-2.185, 6.555, -5.408], [-6.555, 6.555, -5.408], [2.185, 2.185, -5.408], [-2.185, 2.185, -5.408], [-10.925, 8.74, -3.863], [-6.555, 4.37, -3.863], [-6.555, 8.74, -3.863], [2.185, 4.37, -3.863], [-2.185, 4.37, -3.863], [-4.37, 8.74, -2.318], [0.0, 4.37, -2.318], [-4.37, 4.37, -2.318], [-8.74, 8.74, -2.318], [-8.74, 13.11, -2.318], [-8.74, 6.555, -0.772], [0.0, 6.555, -0.772], [-4.37, 6.555, -0.772], [-8.74, 10.925, -0.772], [0.0, 2.185, -0.772], [-2.185, 6.555, 0.772], [2.185, 2.185, 0.772], [-2.185, 2.185, 0.772], [-6.555, 6.555, 0.772], [-6.555, 10.925, 0.772], [-6.555, 4.37, 2.318], [2.185, 4.37, 2.318], [-2.185, 4.37, 2.318], [-6.555, 8.74, 2.318], [-10.925, 8.74, 2.318], [0.0, 4.37, 3.863], [-8.74, 8.74, 3.863], [-8.74, 13.11, 3.863], [-4.37, 4.37, 3.863], [-4.37, 8.74, 3.863], [0.0, 6.555, 5.408], [-8.74, 10.925, 5.408], [0.0, 2.185, 5.408], [-4.37, 6.555, 5.408], [-8.74, 6.555, 5.408], [2.215, 2.12, 7.013], [-6.568, 6.674, 6.898], [-6.586, 10.988, 7.01], [-2.172, 2.057, 6.897], [-2.186, 6.55, 6.902], [-6.624, 4.457, 8.318], [-2.112, 4.272, 8.316], [-6.771, 8.784, 8.545], [2.399, 4.322, 8.552], [-10.922, 8.736, 8.712], [-4.479, 8.86, 9.834], [0.107, 4.245, 9.846], [-4.368, 4.354, 9.728], [0.061, 0.117, 10.431], [-8.791, 8.589, 10.43], [-4.139, 6.61, 11.154], [-0.284, 6.482, 11.17], [-8.744, 10.916, 12.103], [0.779, 2.994, 12.181], [-5.18, 10.088, 12.171], [-2.351, 3.822, 12.272], [-6.383, 4.894, 12.281], [-9.157, 8.316, 13.349], [0.364, 0.409, 13.368], [-2.235, 6.55, 13.418], [-5.7, 7.458, 13.506], [1.236, 5.631, 13.53], [-10.484, 11.37, 14.466], [-6.988, 10.475, 14.468], [-7.897, 5.284, 14.641], [-4.374, 4.372, 14.58], [-0.849, 3.468, 14.661], [-10.988, 8.635, 15.274], [3.012, 5.137, 15.372], [-7.522, 7.801, 15.37], [-4.0, 6.892, 15.402], [-0.537, 6.036, 15.404], [-8.998, 9.669, 15.98], [0.669, 1.748, 16.01], [-2.002, 7.924, 16.051], [-5.52, 8.782, 16.053], [-2.881, 2.642, 16.057], [-8.579, 12.182, 16.882], [-9.495, 6.956, 16.902], [1.023, 4.319, 16.916], [-2.5, 5.194, 16.942], [-5.992, 6.09, 16.944], [-10.767, 10.012, 18.005], [-7.31, 9.146, 18.016], [-1.149, 2.139, 18.011], [-0.304, 7.386, 18.036], [-3.803, 8.265, 18.038], [-6.803, 11.862, 18.899], [-7.694, 6.617, 18.911], [2.828, 3.983, 18.892], [-0.682, 4.856, 18.911], [-4.192, 5.737, 18.924], [0.828, 2.961, 19.539], [-8.798, 10.835, 19.545], [-2.68, 3.832, 19.545], [-6.192, 4.714, 19.556], [-5.321, 9.96, 19.546], [0.433, 0.435, 20.431], [-9.193, 8.308, 20.44], [1.302, 5.677, 20.427], [-2.207, 6.555, 20.44], [-5.713, 7.435, 20.444], [2.618, 2.619, 21.531], [-7.012, 10.489, 21.542], [-0.88, 3.49, 21.525], [-4.39, 4.371, 21.53], [-3.525, 9.62, 21.538], [-10.982, 8.642, 22.42], [-7.501, 7.769, 22.442], [3.007, 5.148, 22.404], [-0.496, 6.022, 22.411], [-4.006, 6.899, 22.426], [0.634, 1.793, 23.053], [-8.99, 9.662, 23.074], [-2.872, 2.675, 23.039], [-2.006, 7.925, 23.053], [-5.498, 8.8, 23.072], [-8.596, 12.186, 23.93], [-9.485, 6.953, 23.981], [1.031, 4.329, 23.929], [-2.48, 5.197, 23.933], [-5.985, 6.081, 23.96], [-10.8, 10.003, 25.054], [-7.288, 9.132, 25.066], [-1.174, 2.151, 25.006], [-0.312, 7.392, 25.02], [-3.788, 8.263, 25.051]]}}], "notes_on_the_results": {"notes": ["in cells 1 and 3 the two interfaces together are rich in the semiconductor's anions, as the search could choose among a face's endings and add atoms; a real contact with fewer to draw on could have another barrier", "the chemical potentials given are in the middle of the range that the two crystals allow; the search could add or remove atoms at those, as if from a reservoir, and the interface energy includes what that gained; had the two crystals been their only source, with pure elements left over, the same cells would give about 2.2 J/m², or less if those elements reacted in turn"]}, "run_times": ["structure search with the learned potential PET-MAD, 3 runs (179 to 188 atoms): 770 to 1,159 s each on 16 vCPUs (AMD EPYC, Intel Xeon).", "r²SCAN relaxation in our DFT code, 3 runs (179 to 188 atoms): 304 to 739 s each on 16 vCPUs (AMD EPYC, Intel Xeon).", "r²SCAN single point in our DFT code (188 atoms): 369 s on 60 vCPUs (AMD EPYC).", "r²SCAN single point in our DFT code (188 atoms): 151 s on 60 vCPUs (AMD EPYC).", "r²SCAN single point in our DFT code (179 atoms): 287 s on 16 vCPUs (AMD EPYC)."]}